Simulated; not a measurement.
{"formula": "Ge2Sb2Te5", "space_group": "P-3m1", "property": "optical response and colour of a metal", "method": {"name": "r²SCAN+rVV10", "program": "dft", "known_error": "In our tests on 21 metals, its reflectance near 633 nm missed the measured one by 4 percentage points in the median, but by 19 to 28 in copper, TiN and AuAl₂, and in an earlier test by 38 in VN."}, "notes": ["The spectrum is that of independent particles, without local fields or spin–orbit coupling. The free electrons' damping isn't calculated, but taken as 0.1 eV. The transitions between bands are smeared by 0.1 eV, and their lifetimes, which would smooth peaks and dips, are left out.", "A reflectance is a flat surface's at normal incidence, and the colour is that of its mirror reflection in daylight. They and ε are means over polarisations. The film is free-standing and has that mean ε, and the sunlight is AM1.5G. The sphere is far smaller than the wavelength, and a value for a range is a mean over photon energy.", "Local fields would change ε most for light polarised perpendicular to its layers."], "caution": "Some of these results are doubtful; see the notes after them.", "values": {"unscreened_plasma_energy_of_free_electrons_eV": null, "polarisation_of_plasmon_and_onset": "none, as they are those of the mean ε", "lowest_plasmon_eV": null, "interband_onset_eV": null, "reflectance_percent": {"450 nm": 74, "550 nm": 71, "633 nm": 70, "650 nm": 69}, "permittivity_at_633_nm": {"ε1": -5.2, "ε2": 52}, "interband_ε2": {"0.5 eV": 23, "0.75 eV": 26, "1 eV": 36, "1.25 eV": 53, "1.5 eV": 54, "2 eV": 50, "3 eV": 13, "5 eV": 4.3}, "plasmonic_quality_−ε1/ε2_at_633_nm": 0.1, "colour_CIELAB": {"L*": 87, "a*": 0, "b*": -2, "C*": 2}, "sunlight_absorbed_by_an_opaque_piece_percent": 33, "daylight_through_a_10_nm_film_percent": 9, "width_of_hyperbolic_range_eV": 0.0, "absorption_of_a_small_sphere_in_water_um2_per_um3": {"400 to 700 nm": 7.6, "700 to 1350 nm": 1.9}, "mean_interband_ε2_from_800_to_2500_nm": 39}, "structure": {"cell": {"a": 4.212, "c": 17.708}, "sites": [["Ge", "2c", 0, 0, 0.3343], ["Sb", "2d", "1/3", "2/3", 0.1138], ["Te", "1a", 0, 0, 0], ["Te", "2d", "1/3", "2/3", 0.4136], ["Te", "2d", "1/3", "2/3", 0.7877]], "relaxed_in": "r²SCAN+rVV10", "starting_structure": "a calculated one from the Materials Project"}, "ground_state": {"method": "r²SCAN+rVV10", "program": "dft", "energy_above_hull_meV_per_atom": 29, "magnetic_order": "none"}, "notes_on_the_results": {"notes": ["In this method it is a semimetal, whose few free carriers depend on how the Fermi level is smeared. Their plasma energy comes out about 0.6 eV (0.7 across c and 0.3 along c), which is too rough to count as a value, and the plasmon gets none either.", "Up to 8 eV, the mean ε₂ of the transitions between bands has local peaks of 55 at 1.7 eV and 5.0 at 7.1 eV. It is already over 1 at 0.3 eV, the lowest energy that is looked at, so no onset is given.", "At 633 nm, by axis, ε is −9.5 + 45i across c and 3.3 + 66i along c.", "The absorption of a small sphere of it in water has no strong, clear peak between 0.5 and 5 eV, but rises to 118 μm² per μm³ by 5 eV. The sphere's plasmon needs ε₁ near −3.5 and a small ε₂.", "From 6.61 eV to 7.06 eV, ε₁ is negative for one polarisation and positive for another, and that is the widest of several such stretches. But to count as hyperbolic it has to be larger in size than ε₂ in both, and no such range is 0.05 eV wide. Within that stretch it comes nearest at 6.88 eV, where ε is −1.2 + 4.5i across c and 0.33 + 4.3i along c.", "The remaining notes are on the crystal's structure and ground state.", "Another structure of this formula, one from the Materials Project in space group P-3m1 too but with its atoms arranged differently, lies 5 meV per atom below the crystal.", "The ground state's bands, in r²SCAN+rVV10, touch or overlap only slightly, and that functional can close a real gap.", "Spin–orbit coupling takes the ground state's density of states at the Fermi level from 0.06 to 0.03 per eV per atom."]}, "run_times": {"this_property": ["r²SCAN+rVV10 single point with independent-particle optics (9 atoms, 300 k-points, 74 empty bands): 39 min on 16 vCPUs (Intel Xeon)."]}}